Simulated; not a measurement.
{"formula": "Ge4Te3Se", "space_group": "R3m", "property": "core-level shift in X-ray photoemission", "of": {"line": "Ge 3d", "reference": "germanium, in space group 227"}, "method": {"name": "r²SCAN without spin–orbit coupling, with a core electron taken out of one atom in a supercell of 32 atoms, and the valence electrons relaxed (ΔSCF). Our own script subtracts the reference crystal's result", "program": "VASP 6.6.1, with our DFT code and pydefect 0.10.1 for a charged supercell's images", "known_error": "In our tests on 31 lines of mostly covalent crystals with a gap and no oxygen or halogen, it missed the measured shifts by 0.3 eV on average, usually too high, and by about 0.9 in diamond, AlN and ZnS, while in ionic oxides most shifts were about 1 eV too high."}, "notes": ["The hole leaves the supercell charged. The screening part includes a correction of +0.06 eV for its periodic images, with the electrons' permittivity of 31.3 to 38.4 that our DFT code gives in r²SCAN.", "Counted from the valence band's top, as the known error's measurements of such crystals are too, a shift tells as much of that top as of the atom's charge. Counted from the Fermi level, as most spectra are, the line would lie higher by up to that top's real distance from the conduction band. The top is r²SCAN's, whose error differs between kinds of state, so a small shift between two crystals with unlike tops may be the functional's.", "If the valence band's top is mainly of the p states of Te, spin–orbit coupling would raise it, and the shift with it, by tenths of an eV.", "The reference is counted from its valence band's top, so the shift is higher than it would be from its Fermi level, by up to its gap. The reference's hole is corrected for its periodic images, and that is subtracted with it.", "The sites of Ge are numbered as the structure lists them, and a value without a site is the mean over its atoms.", "A positive shift is a higher binding energy than the reference's. The initial-state part is from the level's depth in the ground state, and the screening part is positive where the hole is screened less well than in the reference. Satellites, vibrations and surfaces are left out.", "The level's depth is from the crystal's own cell, and the screening part from two runs of the supercell with the same settings, with the hole and without. There the hole's atom is a species of its own, and the others may have softer PAW files.", "The reference was calculated at its measured structure.", "The remaining notes are on the crystal's structure and ground state.", "The ground state's two gaps alone don't show whether spin–orbit coupling has inverted the bands."], "caution": "The crystal's structure or ground state is in some doubt; see the notes after the results.", "structure": {"cell": {"a": 8.236, "c": 10.785}, "sites": [["Ge", "3a", 0, 0, 0], ["Ge", "9b", 0.1575, 0.8425, 0.3335], ["Te", "9b", 0.1664, 0.8336, 0.802], ["Se", "3a", 0, 0, 0.4559]], "relaxed_in": "r²SCAN+rVV10", "starting_structure": "an ordered model of a disordered alloy, made by putting other elements into a structure from the Materials Project or the Crystallography Open Database and relaxing it with the learned potential PET-OMat"}, "values": {"binding_energy_from_the_valence_band_top_eV": 29.85, "binding_energy_shift_eV": 0.49, "initial_state_part_eV": 0.53, "screening_part_eV": -0.05, "binding_energy_from_the_valence_band_top_by_site_eV": {"Ge1": 29.66, "Ge2": 29.91}, "binding_energy_shift_by_site_eV": {"Ge1": 0.3, "Ge2": 0.55}, "initial_state_part_by_site_eV": {"Ge1": 0.38, "Ge2": 0.59}, "screening_part_by_site_eV": {"Ge1": -0.08, "Ge2": -0.03}, "counted_from": "the valence band's top", "reference_counted_from": "the valence band's top"}, "ground_state": {"method": "r²SCAN+rVV10", "program": "our DFT code", "energy_above_hull_meV_per_atom": 47, "magnetic_order": "none"}, "notes_on_the_results": {"notes": ["The remaining notes are on the crystal's structure and ground state.", "In r²SCAN+rVV10, a gap as narrow as this crystal's is often half the real one, or less."]}, "run_times": {"this_property": ["Our DFT code, r²SCAN DFPT permittivity and Born charges with their ground state (8 atoms, 175 k-points, 275-point k-mesh for the density and further k-points of its own for the field's response): 2.6 min on 16 vCPUs (AMD EPYC).", "Our DFT code, r²SCAN DFPT permittivity and Born charges with their ground state (2 atoms, 9×9×9 k-mesh, 9×9×9 k-mesh for the density and further k-points of its own for the field's response): 6 s on 4 vCPUs (AMD EPYC).", "pydefect, image-charge correction, 2 runs: 2 to 3 s each on 4 vCPUs (AMD EPYC).", "Its runs, timed or not, include those on its reference."]}}